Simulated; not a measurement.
{"formula": "CuPdSbS3", "space_group": "P2_12_12_1", "property": "point defect", "of": {"defect": "S vacancy", "site": ["S", "4a", 0.2203, 0.1284, 0.9134]}, "method": {"name": "r²SCAN supercell at one k-point, searched from several starting structures in PBEsol, corrected for its size, and set against HSE06's band edges", "program": "VASP 6.6.1, with our DFT code for the band edges and the permittivity, and pydefect 0.10.1 for the correction", "known_error": "Seven anion vacancies' levels were 0.6 eV from measured ones on average; formation energies were 0.5 eV off for Schottky and Frenkel pairs, nearly all in halides, and a like calculation of neutral oxygen vacancies was 0.8 eV off."}, "notes": ["Charges from +2 to 0 were calculated, in a supercell of 96 atoms whose images lie 12.6 Å apart. There, at one mean-value k-point, away from Γ, VASP relaxed nine defect structures with PBEsol, and then, with r²SCAN, the best at each charge that the defect held. A relaxation stops, often at its first step in the second functional, once it is predicted to gain under 4 meV more in the first or 8 meV in the second, and that gain is counted. One that runs out of steps may have up to 50 meV left. The size correction (after Kumagai and Oba) uses a static permittivity of 20 to 29 by axis. Of three sites it is on the one that is lowest at a charge of +2, by 0.02 and 0.09 eV in PBEsol. Its other charges were started only there, and on another site its levels may differ.", "The remaining notes are on the crystal's structure and ground state.", "r²SCAN puts Cu's and Ag's filled d levels too high, so such a compound's gap is typically 0.6 to 1.1 eV too narrow, and can close."], "caution": "Some of these results are doubtful; see the notes after them.", "structure": {"cell": {"a": 5.013, "b": 7.557, "c": 12.714}, "sites": [["Cu", "4a", 0.0266, 0.1184, 0.4361], ["Pd", "4a", 0.0059, 0.6303, 0.7508], ["Sb", "4a", 0.0417, 0.1241, 0.1278], ["S", "4a", 0.2203, 0.1284, 0.9134], ["S", "4a", 0.2284, 0.6295, 0.9161], ["S", "4a", 0.2491, 0.379, 0.7054]], "relaxed_in": "r²SCAN", "starting_structure": "a calculated one from the Open Quantum Materials Database"}, "values": {"host_band_gap_eV": 1.34, "stable_charges": null, "transition_levels": null, "formation_energy_with_fermi_level_at_valence_band_top_eV": {"0": 1.44}, "formation_energy_with_fermi_level_in_mid_gap_eV": 1.44, "growth_for_these_energies": {"favours_the_defect": "most", "chemical_potentials_from_elements_at_0_K_eV": {"S": -0.49}, "in_equilibrium_with": ["solid PdS from the Materials Project", "solid Cu₉Sb₄S₁₂ (structure by analogy)", "solid PdSbS from the Materials Project"]}, "opposite_growth": {"chemical_potentials_from_elements_at_0_K_eV": {"S": 0.0}, "in_equilibrium_with": ["elemental S"], "adds_to_formation_energy_eV": 0.49}}, "ground_state": {"method": "r²SCAN", "program": "our DFT code", "energy_above_hull_meV_per_atom": 0, "magnetic_order": "none"}, "notes_on_the_results": {"notes": ["Aligned by the mean electrostatic potential, HSE06's valence-band top lies 0.50 eV below r²SCAN's, and its conduction-band bottom 0.15 eV above r²SCAN's, whose gap is 0.70 eV with the supercell's settings. These values leave out spin–orbit coupling, which narrows the ground state's gap by 0.03 eV. Unless it is said below, a deep level stays put while those edges move, so its depth changes by that edge's shift.", "The defect came out neutral at every Fermi level, but that isn't settled, and it may well have a level in the gap. It isn't known whether the defect can turn positive.", "At a charge of 0, its nearest Cu (at first 2.27 Å away) moves about 0.75 Å outwards, its nearest Pd (at first 2.38 Å away) moves by under 0.05 Å on average, and its nearest Sb (at first 2.52 Å away) moves about 0.65 Å inwards.", "At a charge of +2 it or the atoms near it can rearrange, but the best such structure that was found seems to miss being stable by 0.41 eV (which isn't settled) where it comes nearest: its nearest Cu (at first 2.27 Å away) moves about 0.7 Å outwards, its nearest Pd (at first 2.38 Å away) moves about 0.1 Å outwards, and its nearest Sb (at first 2.52 Å away) moves about 0.4 Å outwards.", "No run was made at a negative charge, since the search stops where PBEsol shows no level of the defect's own for more electrons, so such a state isn't ruled out.", "This method gives each carrier all of its band edge's move from r²SCAN to HSE06, or none of it, though a carrier may really take a part. Carriers in a wide orbital are given all of it, which raises the calculated state by 1.0 eV at a charge of +2 and 0.5 eV at +1, and may be too much. So the energy at a charge of +2 or +1 turns on that, and isn't settled. That leaves the list of stable charges unsettled.", "A separate search, for the crystal's doping limits, found this defect lower, with a formation energy at the valence-band top of 2.42 eV at a charge of −1 and 3.34 eV at −2, though perhaps on another site. So a stable charge or a level may be missing or wrong here. The charge +1 would be stable if its energy weren't taken to move with the valence-band top from r²SCAN to HSE06. In our runs HSE06 gave about two thirds of such defects a positive charge, so any level near that band may be wrong, and +1 may be stable.", "These numbers aren't settled, and are only for information. The only charge that came out stable is 0. With the Fermi level at the valence-band top, the formation energy came out at 1.85 eV at a charge of +2 and 1.52 eV at +1."]}, "run_times": {"this_property": ["Our DFT code, r²SCAN single point (24 atoms, 24 k-points): 25 s on 4 vCPUs (Intel Xeon 6975P-C).", "Our DFT code, HSE06 single point with band energies (24 atoms, 54 k-points, bands at 3 k-points): 5.2 min on 32 vCPUs (Intel Xeon).", "Our DFT code, r²SCAN single point with band energies (24 atoms, 48 k-points, bands at 4 k-points): 47 s on 4 vCPUs (Intel Xeon).", "Our DFT code, r²SCAN DFPT Γ-point phonons, permittivity and Born charges with their ground state (24 atoms, 96 k-points, further k-points of its own for the field's response): 9.1 min on 16 vCPUs (Intel Xeon).", "pydefect, finite-size charge corrections, 8 runs: 2 to 3 s each on 4 vCPUs (AMD EPYC), summing to 17 s.", "Its runs, timed or not, include those on the perfect crystal, and any on an element, but not those behind its hull of competing phases."]}}